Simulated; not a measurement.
{"formula": "TaTe3", "space_group": "P2_1/m", "property": "electric field gradients and quadrupole couplings", "method": {"name": "r²SCAN+rVV10", "program": "dft", "known_error": "In our tests on 74 crystals, 83 quadrupole couplings of various elements lay typically 10% from the measured ones, and within 25% four times in five, though small ones can be far off."}, "notes": ["The gradients are for atoms at rest. Vzz is the tensor's principal value of largest size. A coupling is the size of eQVzz/h, for the isotope's tabulated quadrupole moment Q (Stone, IAEA, INDC(NDS)-0833, 2021). A site's number counts its element's sites in the structure's order.", "Spin–orbit coupling is left out, which can move the gradients at and beside Ta and Te. In our tests it moved some heavy elements' by next to nothing, and Bi's in Bi₂Se₃ by over half."], "caution": "Some of these results are doubtful; see the notes after them.", "structure": {"cell": {"a": 10.896, "b": 3.74, "c": 17.134, "beta": 108.58}, "sites": [["Ta", "2e", 0.1515, 0.25, 0.1172], ["Ta", "2e", 0.1848, 0.25, 0.7911], ["Ta", "2e", 0.793, 0.25, 0.4647], ["Te", "2e", 0.0198, 0.25, 0.2442], ["Te", "2e", 0.0579, 0.25, 0.5911], ["Te", "2e", 0.0563, 0.25, 0.9335], ["Te", "2e", 0.2429, 0.25, 0.4176], ["Te", "2e", 0.4171, 0.25, 0.5765], ["Te", "2e", 0.6626, 0.25, 0.0935], ["Te", "2e", 0.6712, 0.25, 0.9172], ["Te", "2e", 0.683, 0.25, 0.2816], ["Te", "2e", 0.7067, 0.25, 0.7606]], "relaxed_in": "r²SCAN+rVV10", "starting_structure": "a guess, made by putting other elements into another crystal's structure, and relaxing or resizing it with learned potentials"}, "values": {"sites": {"Ta1": {"Vzz_1e21_V_per_m2": -6.27, "asymmetry": 0.5, "Vzz_axis": "at 42° to its shortest bond (to Te)", "isotope": "181Ta", "quadrupole_coupling_size_MHz": 481, "highest_NQR_line_MHz": 100}, "Ta2": {"Vzz_1e21_V_per_m2": 12.1, "asymmetry": 0.69, "Vzz_axis": "at 81° to its shortest bond (to Te)", "isotope": "181Ta", "quadrupole_coupling_size_MHz": 925, "highest_NQR_line_MHz": 188}, "Ta3": {"Vzz_1e21_V_per_m2": -6.78, "asymmetry": 0.05, "Vzz_axis": "at 41° to its shortest bond (to Te)", "isotope": "181Ta", "quadrupole_coupling_size_MHz": 520, "highest_NQR_line_MHz": 111}, "Te1": {"Vzz_1e21_V_per_m2": 4.71, "asymmetry": 0.79}, "Te2": {"Vzz_1e21_V_per_m2": 13.5, "asymmetry": 0.15}, "Te3": {"Vzz_1e21_V_per_m2": 12.2, "asymmetry": 0.13}, "Te4": {"Vzz_1e21_V_per_m2": 54.6, "asymmetry": 0.09}, "Te5": {"Vzz_1e21_V_per_m2": 29.8, "asymmetry": 0.21}, "Te6": {"Vzz_1e21_V_per_m2": 17.3, "asymmetry": 0.72}, "Te7": {"Vzz_1e21_V_per_m2": 55.2, "asymmetry": 0.12}, "Te8": {"Vzz_1e21_V_per_m2": -19.7, "asymmetry": 0.91}, "Te9": {"Vzz_1e21_V_per_m2": 17.8, "asymmetry": 0.52}}}, "ground_state": {"method": "r²SCAN+rVV10", "program": "dft", "energy_above_hull_meV_per_atom": 20, "magnetic_order": "none"}, "notes_on_the_results": {"notes": ["By Löwdin's projections, Ta1's d orbitals hold 4.07 electrons, and dxy + dx²−y² − (dxz + dyz)/2 − dz² is 0.00, with z along the axis of Vzz; Ta2's d orbitals hold 3.99 electrons, and dxy + dx²−y² − (dxz + dyz)/2 − dz² is +0.10, with z along the axis of Vzz; Ta3's d orbitals hold 4.08 electrons, and dxy + dx²−y² − (dxz + dyz)/2 − dz² is −0.01, with z along the axis of Vzz. These counts move charge from anions to cations, so they compare only between sites with like neighbours, and to about 0.03 electron. A positive imbalance makes Vzz more positive, but uneven p orbitals, which aren't counted, often outweigh it.", "At Te1, Te2, Te3, Te4, Te5, Te6, Te7, Te8 and Te9, a coarser mesh of k-points may change the gradient by up to a quarter, or by 0.04 × 10²¹ V/m² where it is small.", "Where the asymmetry is near 1, Vzz's sign and axis say little.", "The remaining notes are on the crystal's structure and ground state.", "Another structure of this formula, one built by analogy with a form of TaSe₃, in space group P2_1/m too but with its atoms arranged differently, lies 18 meV per atom below the crystal."]}, "run_times": {"this_property": ["r²SCAN+rVV10 single point with electric field gradients, 2 runs (24 atoms): 47 s (160 k-points) and 93 s (300 k-points) on 16 vCPUs (Intel Xeon).", "r²SCAN+rVV10 single point (24 atoms, 160 k-points): 88 s on 16 vCPUs (Intel Xeon).", "Together these used 61 vCPU-minutes."]}}